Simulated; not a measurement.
{"subject": "a clean grain boundary", "material": "Os (hcp)", "boundary": "(11-24)[1-100] symmetric tilt boundary", "method": "Plane-wave PAW DFT in our DFT code, at 0 K, without vibrations or spin–orbit coupling. The cell is a periodic bicrystal of 56 atoms, with two equivalent boundaries about 12 Å apart. r²SCAN relaxed its atoms (to 0.01 eV/Å, from a shaken start in place of the program's test for saddles) and its third vector, with the other two held at r²SCAN's bulk lattice. The boundary's energy is the bicrystal's excess over the perfect crystal, on the same k-points in the plane. The work of separation is the energy to part one boundary into two faces in the same repeat, so it has no plastic work and no larger reconstruction. The faces are as the cut leaves them, and may keep part of the boundary. r²SCAN relaxed the faces on a coarser mesh, and their energy is on the bicrystal's. The values in PBEsol and RPBE are single points on r²SCAN's structures, scaled evenly to each method's own bulk volume. The bicrystal's mesh has 100 k-points, a Gaussian smearing of 0.15 eV is extrapolated to none, and the smooth cutoff's middle is 540 eV in r²SCAN, 450 eV in PBEsol and 450 eV in RPBE. The search for lower electronic states was on for these energies.", "search": "Potentials only proposed the structures. 883 trials, many with annealing, varied the grains' slide and the boundary's number of atoms, in repeats of up to 2 coincidence cells. Most ran on the learned potential NEP89, and the learned potential PET-MAD ranked the best. The first two searches, which were independent, ended on the same energy. r²SCAN relaxed 4 candidates, and this is the lowest that ended soundly, or the simplest within 0.003 J/m² plus 0.7% of it. The cut is the weakest that the potential found among 38 flat and wavy ones, with the two weakest compared in r²SCAN.", "lab_check": "This sort missed its lab check, of clean boundaries in metals. The median of three of our higher-energy boundaries stood for a polycrystal. The energies were measured hot, and ours are at 0 K. Works of separation are unchecked.", "our_tests": "These are of samples from all our crystals. Of 62 boundaries searched again, about three times as long and from other seeds, 4 fell by 3 to 5% in energy and no other by over 1%. In 30, grains 1.7 times as thick changed the energy by 1.3% on average (at most 6.5%), and the excess volume by 0.03 Å (10% of its mean). Relaxing 13 again, with no symmetry and the program's own tolerances and test for saddles, left 12 within 0.5%, while one grain of the other transformed. On six, VASP's r²SCAN was within 3% of our DFT code's in the work of separation, and in the energy within 4%, or 0.003 J/m² for a twin of 0.02.", "geometry": {"relation": "The upper grain is the lower one turned by 180° about the boundary's normal.", "disorientation_deg": 77, "lower_grain's_directions": {"x": "[1-100]", "y": "[22-4-3]"}, "r²SCAN_lattice_constants_A": [2.738, 2.738, 4.318], "in_series": ["symmetric tilt about [1-100], at 77° (the tilt angle, which is 0° on (0001))", "twins by 180° about the boundary's normal"]}, "boundary_energy_J_m2": {"r²SCAN": 2.412, "PBEsol": 2.555, "RPBE": 2.238}, "work_of_separation_J_m2": {"r²SCAN": 5.92, "PBEsol": 6.2, "RPBE": 5.03}, "agreement": "The methods agree on the sign of the boundary's energy, and span 13% of r²SCAN's value. The methods agree on the sign of the work of separation, and span 20% of r²SCAN's value.", "r²SCAN_plain_faces": {"about": "r²SCAN relaxed the perfect crystal's slab, 14 Å thick or more and in its smallest repeat, at the flat cut on this plane that the potential found weakest. Where the grains' planes differ, it's the mean of their two slabs. The work to those faces is the work of that cleaving less the boundary's energy.", "work_of_cleaving_the_perfect_crystal_J_m2": 8.54, "work_of_separation_to_those_faces_J_m2": 6.13}, "r²SCAN_form": {"about": "A bond joins atoms within 3.28 Å. An atom is disturbed if its nearest shells, of twelve or more atoms, lie, as a root mean square, over a tenth of the shortest bond from their places in either grain. A hole's radius is the distance from its middle to the nearest nucleus. Counts are for one boundary.", "excess_volume_A3_per_A2": 0.36, "repeat_in_coincidence_cells": 1, "repeat's_area_A2": 33.1, "the_boundary's_plane_is": "a mirror", "disturbed_atoms_per_nm2": 30.2, "net_bonds_missing_per_nm2": 18.1, "bonds_cut_in_separation_per_nm2": 42.3, "shortest_distances_A": {"bicrystal": {"Os–Os": 2.38}, "bulk": {"Os–Os": 2.68}}, "roomiest_hole's_radius_A": {"bicrystal": 2.24, "bulk": 1.91}}, "r²SCAN_sites": {"about": "The 4 most disturbed of the boundary's unlike sites, and then the bulk's.", "columns": ["element", "height_over_the_boundary_A", "in_each_repeat", "bonds", "shortest_bond_A", "mean_bond_A", "voronoi_volume_A3", "bader_charge_e"], "rows": [["Os", 0.0, 2, 12, 2.72, 2.81, 16.3, -0.02], ["Os", 1.19, 4, 10, 2.38, 2.66, 14.6, 0.0], ["Os", 1.83, 4, 11, 2.64, 2.72, 15.1, 0.01], ["Os", 2.66, 4, 12, 2.56, 2.71, 14.1, -0.01], ["Os", "bulk", null, 12, 2.68, 2.71, 14.0, 0.0]]}, "r²SCAN_other_forms": [{"repeat_in_coincidence_cells": 1, "boundary_energy_J_m2": 2.778, "excess_volume_A3_per_A2": 0.34}, {"repeat_in_coincidence_cells": 1, "boundary_energy_J_m2": 2.878, "excess_volume_A3_per_A2": 0.38}], "r²SCAN_structure": {"about": "The relaxed bicrystal, in Cartesian Å. One boundary lies at z = 12.23, and the other at about 0.", "cell": [[4.742, 0.0, 0.0], [0.0, 6.973, 0.0], [0.0, 0.0, 24.455]], "atoms": ["Os 1.60 1.29 0.00", "Os 3.15 4.77 0.00", "Os 0.79 5.76 1.19", "Os 3.95 2.27 1.19", "Os 1.60 3.30 1.83", "Os 3.14 6.79 1.83", "Os 0.81 0.93 2.66", "Os 3.93 4.41 2.66", "Os 1.62 5.50 3.61", "Os 3.12 2.01 3.61", "Os 3.95 6.58 4.41", "Os 0.79 3.09 4.41", "Os 3.17 4.15 5.26", "Os 1.57 0.66 5.26", "Os 0.78 5.23 6.11", "Os 3.97 1.74 6.11", "Os 3.17 6.31 6.97", "Os 1.57 2.82 6.97", "Os 0.79 0.40 7.82", "Os 3.95 3.88 7.82", "Os 1.62 4.96 8.62", "Os 3.12 1.47 8.62", "Os 0.81 2.56 9.57", "Os 3.93 6.05 9.57", "Os 1.60 0.19 10.39", "Os 3.14 3.67 10.39", "Os 3.95 1.21 11.04", "Os 0.79 4.70 11.04", "Os 3.15 5.69 12.23", "Os 1.60 2.20 12.23", "Os 3.95 1.21 13.42", "Os 0.79 4.70 13.42", "Os 3.14 3.67 14.06", "Os 1.60 0.19 14.06", "Os 3.93 6.05 14.89", "Os 0.81 2.56 14.89", "Os 3.12 1.47 15.84", "Os 1.62 4.96 15.84", "Os 0.79 0.40 16.64", "Os 3.95 3.88 16.64", "Os 1.57 2.82 17.49", "Os 3.17 6.31 17.49", "Os 3.97 1.74 18.34", "Os 0.78 5.23 18.34", "Os 1.57 0.66 19.19", "Os 3.17 4.15 19.19", "Os 3.95 6.58 20.05", "Os 0.79 3.09 20.05", "Os 3.12 2.01 20.84", "Os 1.62 5.50 20.84", "Os 3.93 4.41 21.79", "Os 0.81 0.93 21.79", "Os 3.14 6.79 22.62", "Os 1.60 3.30 22.62", "Os 0.79 5.76 23.27", "Os 3.95 2.27 23.27"]}, "run_times": ["search for the boundary's low forms, on the learned potential NEP89 (in LAMMPS) and the learned potential PET-MAD, 2 runs: 296 to 393 s each on 16 vCPUs (AMD EPYC, Intel Xeon).", "r²SCAN relaxation of the bulk, in our DFT code (2 atoms): 34 s on 16 vCPUs (AMD EPYC).", "r²SCAN relaxation of one form of the boundary, with single points of it and of the perfect crystal, in our DFT code, 4 runs (56 atoms): 205 to 886 s each on 16 vCPUs (AMD EPYC, Intel Xeon).", "r²SCAN single points of the bicrystal and the perfect crystal, in our DFT code (56 atoms): 627 s on 16 vCPUs (Intel Xeon).", "search for the weakest cut, on the learned potential PET-MAD (56 atoms): 90 s on 16 vCPUs (AMD EPYC).", "r²SCAN relaxation and single point of the cleaved cell, in our DFT code, 2 runs (56 atoms): 1,021 to 4,644 s each on 16 vCPUs (AMD EPYC, Intel Xeon).", "PBEsol relaxation of the bulk, in our DFT code (2 atoms): 21 s on 16 vCPUs (AMD EPYC).", "PBEsol single points of the bicrystal and the perfect crystal, in our DFT code (56 atoms): 32 s on one H100.", "PBEsol single point of the cleaved cell, in our DFT code (56 atoms): 19 s on one H100.", "RPBE relaxation of the bulk, in our DFT code (2 atoms): 18 s on 16 vCPUs (AMD EPYC).", "RPBE single points of the bicrystal and the perfect crystal, in our DFT code (56 atoms): 26 s on one H100.", "RPBE single point of the cleaved cell, in our DFT code (56 atoms): 20 s on one H100.", "r²SCAN single points of the bicrystal and the perfect crystal, in our DFT code, 2 runs (56 atoms): 34 to 45 s each on one H100.", "search for the perfect crystal's weakest flat cut, on the learned potential PET-MAD (34 atoms): 25 s on 8 vCPUs (AMD EPYC).", "r²SCAN relaxation and single point of the cleaved cell, in our DFT code (34 atoms): 53 s on one H100."]}